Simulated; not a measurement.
{"material": "amorphous SiO₂/largely crystalline HfO₂ with an oxide layer of 50% Ge and 50% Tl", "family": "dipole layers between amorphous silica and largely crystalline hafnia", "design": {"dopant": "Tl", "codopant": "Ge", "share": 50}, "added_cations_1e14_per_cm2": {"Ge": 3.63, "Tl": 3.63}, "method": "Learned potentials made this structure. NEP89 quenched the two films, and PET-MAD relaxed them, and then, with every mass set to 25 u, melted the middle of the stack at 5000 K, held it at 3200 K for 4.5 ps, cooled it to 1400 K in 9 ps and then to 100 K, and relaxed it. r²SCAN at 500 eV (PAW, Γ point, dipole correction) then relaxed it for up to 12 steps, towards 0.12 eV/Å. Atoms tagged 0 stayed where the potentials put them, and those tagged 2 moved as one body. The undoped stacks' and crystalline oxides' values were calculated beforehand in the DFT code, with the same PAW files. A threshold shift is the vacuum step of a blank, which is the same stack with a layer of HfO₂, less this stack's.", "check_against_measurements": "This method missed its check: for six elements, differences between mean shifts were 0.32 V off, where 0.25 was allowed and predicting no change gives 0.44. That supports a large change's direction, and not its size. The other quantities are unchecked. No measured shift was compared for Ge. No measured shift was compared for Tl.", "limits": "There is no silicon channel, gate metal or fixed charge, and the layer was put at the interface by hand. The potentials have no explicit long-range electrostatics. PET-MAD's energies favour large dipoles more than r²SCAN's do, so it probably exaggerates differences between layers. The slab's free faces can set its gap. The melt's height is fixed by an assumed volume for each oxide, which the added thickness mostly repeats.", "note": "This is one small glass. Its step scatters from glass to glass by 0.6 to 1.2 V, depending on the layer, so only the mean of many is a prediction. A state's shares are as the DFT code divides it among the atoms, and another division would give other shares.", "zero_of_the_shifts": "The blank only adds HfO₂ to HfO₂, which should shift nothing, yet its vacuum step lies 0.26 ± 0.05 V from that of the stack with no layer, for an unknown cause. So the zero of these shifts is unsure by about that much, and those from the blank were mostly more negative than the measured ones.", "threshold_shift_of_all_cells_V": {"mean": -0.809, "standard_error": 0.084, "cells": 128, "mean_from_the_stack_with_no_layer": -0.544}, "r2SCAN": {"vacuum_step_hafnia_less_silica_eV": 1.226, "slab_gap_eV": 2.412, "highest_filled_state_shares": {"Si": 0.0, "O": 0.96, "Hf": 0.04, "Tl": 0.0, "Ge": 0.0}, "lowest_empty_state_shares": {"Si": 0.03, "O": 0.43, "Hf": 0.08, "Tl": 0.39, "Ge": 0.07}, "threshold_shift_V": -3.078, "largest_force_left_eV_per_angstrom": 0.088, "dopants": {"Ge": {"effective_coordination_number": 3.95, "oxygen_bond_angstrom": 1.753, "share_of_its_oxygens_on_Si": 0.4, "share_of_its_oxygens_on_Hf": 0.67}, "Tl": {"effective_coordination_number": 3.98, "oxygen_bond_angstrom": 2.619, "share_of_its_oxygens_on_Si": 0.5, "share_of_its_oxygens_on_Hf": 0.5}}, "Si_O_Si_bridges": 43, "oxygens_on_one_Si": 10, "O_O_bonds": 0}, "structure_from_the_learned_potentials": {"cell_angstrom": [10.5, 10.5, 29.0], "elements": "Si Si Si O O O O O Si O O O O O O O O O Si O Si O O O Si O O O O O Si O Si O O Si Si O Si Si Si O O O Si O O O Si O O Si O Si Si O O O O O O O O Si O O O Si Si O Si Si Hf O O Hf Hf O Hf O O O O O O Hf O Hf O Hf Hf O O Hf Hf O O O O Hf O O Hf O O O O Hf Hf Hf O Hf O O O O O Hf O O O O O Hf O Hf Hf O Hf O O O Hf O Hf O O O O O Hf O O O O Tl O Tl O Ge O O O Ge Ge O O O Ge Tl O Tl", "tags": "101000110010010110110100101010110101100011110110011011010001100101011000122122212221121222221212122211121121112211112121112121221111222221211121111111111111111111", "positions_angstrom": [[4.691, 8.495, 11.145], [5.356, 6.507, 5.792], [5.538, 1.607, 9.157], [4.18, 5.397, 5.631], [1.628, 4.806, 5.559], [1.114, 8.47, 7.726], [4.564, 2.277, 10.263], [4.489, 4.728, 13.558], [8.049, 5.33, 6.004], [6.78, 2.412, 8.456], [2.861, 2.927, 12.264], [6.089, 2.103, 5.94], [2.906, 4.525, 7.855], [6.162, 9.81, 16.742], [0.042, 10.028, 5.927], [8.079, 2.882, 10.945], [4.174, 7.23, 12.054], [6.75, 5.894, 5.198], [2.686, 5.573, 9.101], [5.787, 9.316, 11.982], [1.043, 8.726, 6.134], [5.424, 7.953, 9.775], [2.514, 9.02, 5.574], [9.442, 9.755, 8.26], [0.354, 1.913, 9.356], [4.476, 9.098, 7.478], [3.429, 9.385, 10.693], [7.927, 3.803, 6.512], [1.643, 0.398, 12.03], [8.487, 1.21, 6.709], [9.255, 3.885, 10.4], [1.851, 2.218, 9.898], [0.017, 8.71, 8.884], [10.347, 4.239, 11.56], [3.513, 2.834, 5.918], [3.103, 2.946, 10.699], [8.088, 1.229, 10.668], [0.571, 7.324, 5.473], [4.574, 1.642, 6.291], [4.758, 7.742, 8.312], [8.741, 6.571, 15.989], [9.651, 1.069, 10.168], [6.663, 0.682, 9.987], [3.512, 2.264, 17.657], [0.358, 5.767, 5.912], [10.106, 3.329, 9.172], [0.814, 9.201, 10.176], [5.62, 6.753, 7.374], [9.351, 6.058, 8.438], [1.299, 5.936, 9.971], [8.667, 5.211, 9.68], [4.083, 9.208, 5.897], [3.327, 4.548, 10.237], [0.717, 5.637, 11.503], [9.804, 0.37, 7.131], [9.627, 7.427, 9.217], [4.896, 7.964, 5.172], [0.142, 5.61, 7.533], [4.504, 1.344, 7.896], [7.98, 0.418, 12.068], [1.952, 5.709, 12.545], [0.369, 1.413, 7.836], [4.37, 0.25, 5.473], [2.78, 7.079, 12.952], [9.456, 5.36, 5.177], [1.842, 8.308, 12.458], [3.315, 7.041, 8.478], [1.901, 9.521, 11.339], [7.199, 9.636, 12.677], [8.207, 6.273, 7.324], [3.06, 4.377, 6.232], [7.349, 2.369, 6.92], [9.76, 2.258, 18.281], [9.947, 5.324, 23.771], [6.451, 8.13, 23.827], [1.335, 7.139, 19.364], [1.201, 9.282, 23.396], [9.949, 0.073, 23.772], [8.198, 4.031, 23.4], [3.727, 1.823, 14.976], [1.199, 7.812, 22.005], [1.198, 5.287, 21.813], [2.948, 5.324, 23.767], [10.259, 5.998, 16.011], [8.438, 8.185, 15.888], [2.949, 1.448, 22.297], [7.712, 8.801, 18.969], [8.201, 9.28, 23.4], [6.446, 2.881, 23.828], [6.448, 1.444, 22.302], [1.198, 4.032, 23.395], [8.197, 2.56, 22.014], [6.479, 1.428, 20.075], [2.95, 6.698, 22.297], [6.942, 0.101, 18.58], [4.707, 0.037, 21.814], [2.976, 4.508, 19.079], [2.95, 8.134, 23.822], [4.704, 5.288, 21.815], [4.699, 4.031, 23.397], [3.026, 7.09, 14.512], [4.712, 6.698, 17.773], [1.307, 0.444, 19.707], [8.2, 7.811, 22.011], [6.482, 4.45, 15.621], [1.886, 7.072, 17.478], [8.198, 5.284, 21.817], [4.688, 2.109, 19.466], [8.069, 6.947, 19.257], [6.031, 5.635, 14.209], [4.702, 7.812, 22.009], [9.947, 1.445, 22.3], [9.145, 3.288, 16.24], [5.544, 3.977, 18.841], [6.403, 6.485, 20.132], [6.195, 1.897, 17.192], [8.198, 0.035, 21.817], [4.463, 0.734, 16.585], [6.448, 5.322, 23.774], [0.965, 3.643, 14.588], [8.595, 0.793, 17.752], [9.931, 6.719, 19.951], [1.197, 0.037, 21.813], [4.606, 5.734, 19.487], [9.952, 8.133, 23.823], [6.979, 3.698, 17.417], [4.703, 9.282, 23.398], [1.197, 2.56, 22.006], [3.494, 7.495, 16.427], [3.082, 6.891, 20.201], [0.874, 3.789, 17.51], [10.14, 1.48, 20.11], [6.45, 6.695, 22.301], [4.7, 2.562, 22.008], [9.948, 6.696, 22.299], [6.45, 0.072, 23.776], [2.95, 0.074, 23.766], [5.737, 7.471, 15.1], [2.947, 2.884, 23.821], [4.778, 0.282, 18.58], [3.046, 3.522, 14.189], [0.928, 1.078, 17.875], [9.949, 2.883, 23.824], [3.486, 9.481, 16.301], [3.124, 4.592, 16.039], [0.241, 9.458, 16.803], [7.086, 5.764, 12.341], [6.002, 5.035, 10.156], [1.136, 9.042, 19.271], [2.691, 3.822, 17.529], [7.98, 6.097, 17.35], [2.921, 1.508, 20.202], [8.429, 3.651, 18.742], [0.1, 4.246, 15.966], [6.808, 8.8, 15.532], [10.072, 6.679, 12.018], [8.21, 8.391, 12.6], [6.958, 9.984, 14.236], [8.501, 6.699, 12.729], [1.572, 0.365, 14.282], [8.268, 6.122, 14.451], [9.066, 2.054, 14.104]]}, "structure_after_r2SCAN": {"cell_angstrom": [10.5, 10.5, 29.0], "elements": "Si Si Si O O O O O Si O O O O O O O O O Si O Si O O O Si O O O O O Si O Si O O Si Si O Si Si Si O O O Si O O O Si O O Si O Si Si O O O O O O O O Si O O O Si Si O Si Si Hf O O Hf Hf O Hf O O O O O O Hf O Hf O Hf Hf O O Hf Hf O O O O Hf O O Hf O O O O Hf Hf Hf O Hf O O O O O Hf O O O O O Hf O Hf Hf O Hf O O O Hf O Hf O O O O O Hf O O O O Tl O Tl O Ge O O O Ge Ge O O O Ge Tl O Tl", "tags": "101000110010010110110100101010110101100011110110011011010001100101011000122122212221121222221212122211121121112211112121112121221111222221211121111111111111111111", "positions_angstrom": [[4.755, 8.617, 11.089], [5.356, 6.507, 5.792], [5.558, 1.608, 9.165], [4.18, 5.397, 5.631], [1.628, 4.806, 5.559], [1.114, 8.47, 7.726], [4.594, 2.274, 10.267], [4.955, 4.818, 13.38], [8.049, 5.33, 6.004], [6.78, 2.412, 8.456], [3.026, 2.958, 12.304], [6.089, 2.103, 5.94], [2.906, 4.525, 7.855], [6.774, 10.205, 16.73], [0.042, 10.028, 5.927], [8.166, 2.965, 10.961], [4.258, 7.326, 11.946], [6.75, 5.894, 5.198], [2.716, 5.57, 9.107], [5.877, 9.409, 11.914], [1.043, 8.726, 6.134], [5.462, 8.04, 9.726], [2.514, 9.02, 5.574], [9.442, 9.755, 8.26], [0.398, 1.926, 9.366], [4.476, 9.098, 7.478], [3.478, 9.516, 10.679], [7.927, 3.803, 6.512], [1.557, 0.492, 11.899], [8.487, 1.21, 6.709], [9.353, 3.962, 10.449], [1.91, 2.218, 9.891], [0.017, 8.71, 8.884], [10.434, 4.383, 11.598], [3.513, 2.834, 5.918], [3.144, 2.942, 10.72], [8.135, 1.322, 10.702], [0.571, 7.324, 5.473], [4.574, 1.642, 6.291], [4.758, 7.742, 8.312], [9.196, 6.886, 15.937], [9.668, 1.099, 10.142], [6.716, 0.737, 10.014], [4.151, 2.707, 17.656], [0.358, 5.767, 5.912], [10.222, 3.381, 9.238], [0.859, 9.159, 10.165], [5.62, 6.753, 7.374], [9.351, 6.058, 8.438], [1.366, 5.995, 9.973], [8.696, 5.216, 9.673], [4.083, 9.208, 5.897], [3.338, 4.538, 10.235], [0.85, 5.75, 11.532], [9.804, 0.37, 7.131], [9.625, 7.432, 9.205], [4.896, 7.964, 5.172], [0.142, 5.61, 7.533], [4.504, 1.344, 7.896], [8.018, 0.587, 12.126], [2.111, 5.865, 12.546], [0.369, 1.413, 7.836], [4.37, 0.25, 5.473], [2.945, 7.237, 12.952], [9.456, 5.36, 5.177], [1.982, 8.465, 12.513], [3.315, 7.041, 8.478], [1.932, 9.594, 11.317], [7.264, 9.758, 12.648], [8.207, 6.273, 7.324], [3.06, 4.377, 6.232], [7.349, 2.369, 6.92], [10.419, 2.7, 18.278], [10.609, 5.881, 23.724], [7.113, 8.688, 23.779], [1.988, 7.511, 19.355], [1.863, 9.839, 23.348], [10.611, 0.631, 23.725], [8.86, 4.589, 23.352], [4.257, 2.097, 14.977], [1.861, 8.37, 21.957], [1.86, 5.845, 21.766], [3.61, 5.882, 23.719], [10.721, 6.341, 15.838], [8.847, 8.492, 15.789], [3.611, 2.006, 22.249], [8.42, 9.196, 18.858], [8.863, 9.838, 23.352], [7.108, 3.439, 23.78], [7.11, 2.002, 22.254], [1.86, 4.59, 23.347], [8.859, 3.118, 21.966], [7.156, 1.878, 20.007], [3.612, 7.256, 22.249], [7.577, 0.502, 18.57], [5.369, 0.595, 21.767], [3.493, 5.098, 18.956], [3.612, 8.692, 23.775], [5.366, 5.846, 21.768], [5.361, 4.589, 23.35], [3.395, 7.289, 14.466], [5.236, 7.115, 17.722], [1.96, 0.848, 19.679], [8.862, 8.368, 21.963], [6.927, 4.645, 15.655], [2.37, 7.438, 17.428], [8.86, 5.842, 21.769], [5.321, 2.501, 19.476], [8.721, 7.35, 19.259], [6.341, 5.803, 14.303], [5.364, 8.37, 21.961], [10.609, 2.003, 22.252], [9.636, 3.708, 16.26], [6.111, 4.391, 18.868], [7.002, 7.014, 20.065], [6.851, 2.262, 17.144], [8.86, 0.593, 21.77], [5.008, 1.074, 16.597], [7.11, 5.88, 23.726], [1.483, 3.926, 14.573], [9.224, 1.231, 17.694], [10.582, 7.191, 19.93], [1.859, 0.595, 21.765], [5.22, 6.199, 19.474], [10.614, 8.691, 23.775], [7.577, 4.106, 17.501], [5.365, 9.839, 23.35], [1.859, 3.118, 21.958], [3.978, 7.822, 16.372], [3.76, 7.412, 20.162], [1.452, 4.181, 17.415], [10.811, 1.938, 20.069], [7.112, 7.253, 22.253], [5.362, 3.12, 21.96], [10.61, 7.254, 22.251], [7.112, 0.629, 23.728], [3.612, 0.632, 23.718], [6.081, 7.656, 15.192], [3.609, 3.442, 23.773], [5.408, 0.69, 18.579], [3.511, 3.717, 14.171], [1.554, 1.473, 17.833], [10.611, 3.441, 23.777], [4.069, 9.802, 16.31], [3.734, 4.911, 15.93], [0.735, 9.836, 16.89], [7.329, 5.931, 12.429], [5.972, 5.046, 10.586], [1.789, 9.441, 19.219], [3.282, 4.242, 17.476], [8.516, 6.425, 17.345], [3.528, 1.987, 20.152], [9.056, 4.051, 18.782], [0.598, 4.593, 15.883], [7.154, 8.997, 15.582], [10.26, 6.861, 11.999], [8.348, 8.576, 12.521], [6.962, 10.055, 14.195], [8.718, 6.911, 12.751], [1.7, 0.88, 14.113], [8.571, 6.382, 14.477], [8.653, 1.762, 15.098]]}, "run_times": ["melt and quench of 2 cells with the learned potential PET-MAD, 64 runs (162 atoms): 2,270 to 5,699 s each on 4 vCPUs (AMD EPYC, Intel Xeon).", "r²SCAN relaxation, 128 runs (162 atoms): 89 to 699 s each on 16 vCPUs (AMD EPYC, Intel Xeon).", "HSE06 single point, 4 runs (162 atoms): 408 to 1,136 s each on 16 vCPUs (AMD EPYC, Intel Xeon)."]}